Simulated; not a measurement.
{"property": "XPS core-level shifts at a defect", "host": "hafnon, HfSiO₄", "formula": "HfSiO4", "space_group": "I4_1/amd", "defect": "a vacancy of Hf", "symbol": "v_Hf(-2)", "charge": -2, "series": ["Core-level shifts of the host's atoms around native defects in hafnon, HfSiO₄"], "method": "Every value is calculated by DFT, and not measured, in the plane-wave PAW program VASP 6.6.1. The cell has 180 sites, on a lattice from r²SCAN in our DFT code, with one mean-value k-point, a cutoff of 410 eV and the PAW files Hf_sv_GW, O and Si_GW. The start is the lowest state of this charge in an earlier search of many sites, shapes and spins, in r²SCAN and HSE06. Its relaxation is in the meta-GGA r²SCAN, as a closed shell. That state's bonds, charges and core levels are used to choose at most three atoms, within 5.5 Å of the defect. On that structure, r²SCAN, the screened hybrid HSE06 and the GGA PBEsol give each one's binding energy as the difference of two total energies (ΔSCF), without and with a whole core hole. Its electron leaves the cell, the valence electrons relax, and the atoms and the other core electrons are held. The hole has no spin, and there is no spin–orbit coupling. Such an energy holds a constant of the PAW file, so only its shift is given, from a reference in the same supercell. Our own code aligns each cell with the perfect one by its far atoms' core levels, and takes out the potential of a charged defect's images, as Kumagai and Oba's point charges (Phys. Rev. B 89, 195205) in the crystal's calculated static permittivity. Bader charges are from critic2, with the smooth valence density summed in the whole density's basins, so they can differ from all-electron ones. The warm-ups start from neutral atoms' density, which in a charged cell draws a harmless warning from VASP's mixer (BRMIX).", "definitions": "A positive shift is to a higher binding energy. It's that between two peaks of one sample, with one Fermi level, in the limit of few defects. A defect that moves the Fermi level also moves all the peaks together, which isn't counted. A charged defect's own potential is counted, with no screening by free carriers or by a nearby defect of the other sign. The initial-state part is from the Kohn–Sham core level in the ground state, and the screening part is the rest, which is negative where the electrons screen the hole better than at the reference. The final state is the one that an SCF with a closed shell reached, and there are no satellites, widths or intensities. Few atoms lie beside a dilute defect, so a shift doesn't show that its peak could be seen. A small v is a vacancy.", "lab_check": "This method missed its lab check, whose mark was a mean miss of 25%. On 36 shifts of a host's atom with one or two known bonds changed, r²SCAN's mean miss was 0.63 eV, or 56% of the measured shifts' mean size (59% in HSE06 and 52% in PBEsol). Of the 34 that were measured at 0.3 eV or more, it gave 33 the right sign and 1 almost no shift, but it gave the smaller shift of Si–H in silicon the wrong sign. All are lines of O, C, Si, Ge or As, so no metal's line was checked, and none was measured at a lone defect in a bulk crystal. They are of the same bond at a surface, at an interface or in a film, where its strain, screening and charge differ. Our shift was too large in 13 of the 14 where our defect was charged (mostly O–H), and too small in 15 of the 22 where it was neutral. On 6 shifts between two forms of a guest, mostly in heavily doped or implanted samples, r²SCAN's mean miss was 2.55 eV (89%), with every sign right. Most of that miss is from two shifts in SiO₂ between forms of opposite charge, which it made about 2.5 times too large.", "known_error": "In our tests in r²SCAN, a cell about twice as large moved 35 shifts at 16 charged defects by a mean 0.02 eV (1.5% of their mean size) and at most 0.08, and 12 shifts at 6 neutral ones by a mean 0.04 eV (6%) and at most 0.15, at a deep defect in silicon. A cutoff of 600 eV with harder PAW files for the light elements moved 20 shifts by a mean 0.01 eV (0.7%). Like atoms' core levels in the perfect cells differ by up to 0.04 eV, and mostly by under 0.01, so a shift of under 0.1 eV means little. Searching 61 defects again, with three times the random moves, found a lower state at 7 of their 183 stable charges (4%).", "notes": ["In our tests on a few gas molecules, this PAW file for Hf, with its frozen core, made Hf 4f shifts from the HfO₂ molecule's line about 0.3 eV (19%) larger than all-electron ΔSCF's in PySCF."], "lines": [{"line": "O 1s", "atom": "O1", "which": "the O whose bonds the defect changes most, or one of several such, which is on or near a site of its own, 1.9 Å from the nearest part of the defect", "neighbours_in_r²SCAN": "1 O at 1.49 Å and 1 Si at 1.70 Å", "Bader_charge_in_r²SCAN_e": -0.78, "against": "the line of O in the perfect crystal", "note": "With the hole the lowest empty level lies only 0.07 eV in r²SCAN and 0.08 eV in PBEsol above the highest filled one, at this k-point. So some charge may have fallen towards that hole, or another final state may lie close by, and this shift is less sure.", "shift_eV": {"r²SCAN": 1.31, "HSE06": 1.61, "PBEsol": 1.13}, "agreement_between_methods": "The three methods agree on the sign. They span 0.48 eV, or 36% of their mean size.", "parts_in_r²SCAN_eV": {"initial_state": 1.56, "screening": -0.25}, "alignment_and_images_included_in_r²SCAN_eV": -0.72, "reference_sites_in_r²SCAN": [{"neighbours": "1 Si at 1.62 Å and 2 Hf at 2.12 to 2.26 Å", "Bader_charge_e": -1.48}]}, {"line": "Hf 4f", "atom": "Hf17", "which": "the Hf whose bonds the defect changes most, or one of several such, which is on or near a site of its own, 3.6 Å from the nearest part of the defect", "neighbours_in_r²SCAN": "7 O at 1.96 to 2.22 Å", "Bader_charge_in_r²SCAN_e": 2.71, "against": "the line of Hf in the perfect crystal", "shift_eV": {"r²SCAN": -0.73, "HSE06": -0.74, "PBEsol": -0.7}, "agreement_between_methods": "The three methods agree on the sign. They span 0.04 eV, or 6% of their mean size.", "parts_in_r²SCAN_eV": {"initial_state": -0.79, "screening": 0.06}, "alignment_and_images_included_in_r²SCAN_eV": -0.69, "reference_sites_in_r²SCAN": [{"neighbours": "8 O at 2.12 to 2.26 Å", "Bader_charge_e": 2.74}]}, {"line": "O 1s", "atom": "O5", "which": "of the O at and around the defect, the one with the largest initial-state shift, which is on or near a site of its own, 2.3 Å from the nearest part of the defect", "neighbours_in_r²SCAN": "1 O at 1.49 Å, 1 Si at 1.71 Å and 1 Hf at 2.35 Å", "Bader_charge_in_r²SCAN_e": -0.85, "against": "the line of O in the perfect crystal", "note": "With the hole the lowest empty level lies only 0.10 eV in r²SCAN and 0.05 eV in PBEsol above the highest filled one, at this k-point, and the far atoms feel only part of the charge that they do of a hole in the perfect crystal (65% in PBEsol). So some charge may have fallen towards that hole, or another final state may lie close by, and this shift is less sure.", "shift_eV": {"r²SCAN": 1.77, "HSE06": 2.01, "PBEsol": 1.63}, "agreement_between_methods": "The three methods agree on the sign. They span 0.38 eV, or 21% of their mean size.", "parts_in_r²SCAN_eV": {"initial_state": 2.05, "screening": -0.28}, "alignment_and_images_included_in_r²SCAN_eV": -0.71, "reference_sites_in_r²SCAN": [{"neighbours": "1 Si at 1.62 Å and 2 Hf at 2.12 to 2.26 Å", "Bader_charge_e": -1.48}]}], "structure_in_r²SCAN": {"shape": "An 8-fold site of Hf is empty. Of the host's other atoms, these have drawn together: O–O from 2.83 to 1.49 Å.", "largest_force_eV_per_Å": 0.03, "triplet_above_the_closed_shell_at_this_structure_and_k_point_eV": 3.23, "nearest_and_most_shifted_atoms": {"columns": "atom, x, y and z (Å from the defect's middle), Bader charge (e), and initial-state shift (eV; Hf 4f, O 1s and Si 2p) from its own site in the perfect crystal, or for one of the defect's own atoms from its reference", "rows": ["O1 1.541 0.400 0.996 -0.78 +1.56", "O2 -2.156 0.029 0.394 -1.45 -2.00", "O3 -0.018 2.192 -0.327 -1.42 -1.77", "O4 0.015 -2.203 -0.366 -1.45 -2.01", "O5 0.591 1.068 1.928 -0.85 +2.05", "O6 1.343 0.001 -2.032 -1.44 -1.38", "O7 -1.331 -0.001 -2.141 -1.45 -1.80", "O8 -0.039 -1.454 2.191 -1.46 -1.51", "Si9 0.027 -0.005 -2.944 +3.19 -1.13", "Si10 0.084 -0.150 3.022 +3.18 -0.41", "Hf11 -3.156 0.006 -1.412 +2.72 -1.15", "Si12 3.086 0.091 1.632 +3.17 -0.23", "Hf13 -0.005 -3.266 1.403 +2.72 -1.15", "Hf14 0.025 3.281 1.397 +2.71 -0.46", "Si15 -0.007 3.297 -1.472 +3.17 -0.91", "Si16 -3.302 -0.002 1.487 +3.18 -1.17", "Hf17 3.257 0.004 -1.620 +2.71 -0.79"]}, "primitive_cell_Å": ["3.2906 3.2906 2.9854", "-3.2906 -3.2906 2.9854", "3.2906 -3.2906 -2.9854"], "supercell_matrix": [[3, 1, 1], [-1, 0, 2], [-2, -3, -2]], "nearest_image_Å": 13.7}, "run_times": ["r²SCAN relaxation in VASP, with core levels and a triplet's single point (179 atoms): 1,944 s on 16 vCPUs (AMD EPYC).", "r²SCAN relaxation of the perfect cell in VASP, with core levels (180 atoms): 632 s on 16 vCPUs (AMD EPYC).", "r²SCAN single point in VASP, and its Bader charges in critic2, 2 runs (179 to 180 atoms): 389 to 494 s each on 16 vCPUs (AMD EPYC, Intel Xeon).", "r²SCAN single points without a core hole and with each, in VASP, from a semilocal warm-up, 3 runs (179 to 180 atoms): 908 to 1,639 s each on 16 vCPUs (AMD EPYC).", "HSE06 single point without a core hole, in VASP, from a semilocal warm-up, 2 runs (179 to 180 atoms): 2,330 to 2,858 s each on 16 vCPUs (AMD EPYC, Intel Xeon).", "HSE06 single point with a core hole, in VASP, from a semilocal warm-up, 5 runs (179 to 180 atoms): 1,934 to 2,833 s each on 16 vCPUs (AMD EPYC).", "PBEsol single points without a core hole and with each, in VASP, from a semilocal warm-up, 3 runs (179 to 180 atoms): 298 to 1,953 s each on 16 vCPUs (AMD EPYC).", "PBEsol single point without a core hole, in VASP, from a semilocal warm-up (180 atoms): 259 s on 16 vCPUs (AMD EPYC)."]}